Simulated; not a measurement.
{"material": "R-3m Sb(0001) on I4/mcm Mo₂B(101)", "family": "joints between two conductors", "design": {"substrate": "Mo2B", "film": "Sb", "fit": 1}, "method": "One abrupt interface between two stoichiometric slabs in vacuum, at 0 K, with the film strained to the substrate. Indices are on the axes of each space group's standard setting. Each crystal was relaxed beforehand in r²SCAN+rVV10 in VASP. The learned potential PET-MAD ranked its faces and endings, and with D3 chose the arrangement, and but for magnetic metals and some other magnets set the film's thinning and inner displacements and each slab's far face, which DFT holds as they are. r²SCAN+rVV10 in our DFT code (PAW, 480 eV, dipole correction) relaxed up to 6 Å on each side of the interface, and the same atoms of each slab alone, for up to three pairs of endings. The values are those of the pair with the highest work of separation less the cost of its two cuts, which is the potential's less what the bare slabs gain in DFT.", "check_against_measurements": {"summary": "The works were compared with published values for 30 pairs. The 6 pairs of solid elements, whose values rest on estimated surface energies, were 0.27 J/m² off (root mean square), but the 24 of a metal on a carbide, nitride or boride, mostly measured as liquid drops and then raised by 28% (the median by which the solid metals' calculated surface energies exceed their liquids' measured surface tensions), were 1.3 J/m² too high on average, and their differences hardly beat predicting none (1.15 against 1.26 J/m²). The work functions of 41 faces, nearly all of elements, were 0.31 eV off, and 0.11 eV too low on average. Works between other compounds, and the distance, are unchecked. About a fifth of the library was added after this comparison: most of its magnets, ordered alloys and semimetals, every crystal of over 24 atoms, and those with Pr, Nd or a noble gas.", "properties": {"work of separation": {"bar": "missed, with an error in a change of 1.18 J/m², against a bar of 0.45 and 1.44 for predicting no change", "least_change_taken_as_resolved": "1.45 J/m²"}, "contact potential": {"bar": "missed, with an error in a change of 0.41 eV, against a bar of 0.30 and 0.82 for predicting no change", "least_change_taken_as_resolved": "0.45 eV"}}}, "warnings": ["Nothing tests how far the two crystals would react in time, or whether this interface could be grown. Other faces, endings or oxygen contents can give very different values."], "caution": "Some of these results are doubtful; see the notes after them.", "substrate": {"formula": "Mo2B", "space_group": "I4/mcm", "lattice_lengths_A": [5.533, 5.533, 4.753], "face": "(101)", "cells_in_the_ending": 1, "outer_planes_before_relaxing": "MoB, Mo at 0.6 Å, MoB at 1.9 Å, Mo at 2.4 Å", "on_the_relaxed_bare_face": "each element's outermost atom lies at a depth of 0.0 Å for Mo and 0.3 Å for B", "bare_work_function_eV": 4.1}, "film": {"formula": "Sb", "space_group": "R-3m", "lattice_lengths_A": [4.33, 4.33, 11.337], "face": "(0001)", "cells_in_the_ending": 1, "outer_planes_before_relaxing": "Sb, Sb at 1.5 Å", "note": "The lattice lengths are the unstrained crystal's, and the bare levels the strained film's.", "bare_work_function_eV": 4.13}, "fit": "9 cells of Sb(0001) on 7 of Mo₂B(101), with [10-10] along [10-1], in 141.3 Å² and 219 atoms; the film is strained by −0.6% and −2.7% in the plane and +2.2% along its normal", "values": {"work_of_separation_J_per_m2": 2.34, "shortest_distance_across_A": 2.37, "contact_potential_eV": 0.03}, "standard_errors": {}, "definitions": {"work_of_separation_J_per_m2": "The energy to part the interface into two relaxed slabs, with the film still strained.", "shortest_distance_across_A": "The shortest distance between an atom of the substrate and one of the film.", "contact_potential_eV": "The film's work function less the substrate's, on the bare faces that join."}, "search": ["the learned potential PET-MAD, with D3's dispersion, relaxed 32 placings, and has a work of separation of 2.37 J/m² for this one", "Mo₂B ends, before relaxing and in one cell of its face, in MoB, Mo at 0.6 Å, MoB at 1.9 Å, Mo at 2.4 Å", "Sb ends, before relaxing and in one cell of its face, in Sb, Sb at 1.5 Å"], "other_endings": [], "bonding": "shortest distance across 2.37 Å (Sb–B, the film's atom first); contacts within 1.17 times their covalent radii and 0.7 Å of both atoms' shortest: Sb–B 3.5 per nm² at 2.37–2.50 Å, Sb–Mo 27.6 per nm² at 2.66–3.29 Å", "structure": {"cell_A": [[5.812, 4.409, 0.0], [-14.611, 13.226, 0.0], [0.0, 0.0, 40.32]], "symbols": "Mo B Mo Mo B Mo Mo B Mo Mo B Mo Mo B Mo Mo B Mo Mo B Mo Mo B Mo Mo B Mo Mo B Mo Mo B Mo Mo B Mo Mo B Mo Mo B Mo Mo B Mo Mo B Mo Mo B Mo Mo B Mo Mo B Mo Mo B Mo Mo B Mo Mo B Mo Mo B Mo Mo B Mo Mo B Mo Mo B Mo Mo B Mo Mo B Mo Mo B Mo Mo B Mo Mo B Mo Mo B Mo Mo B Mo Mo B Mo Mo B Mo Mo B Mo Mo B Mo Mo B Mo Mo B Mo Mo B Mo Mo B Mo Mo B Mo Mo B Mo Mo B Mo Mo B Mo Mo B Mo Mo B Mo Mo B Mo Mo B Mo Sb Sb Sb Sb Sb Sb Sb Sb Sb Sb Sb Sb Sb Sb Sb Sb Sb Sb Sb Sb Sb Sb Sb Sb Sb Sb Sb Sb Sb Sb Sb Sb Sb Sb Sb Sb Sb Sb Sb Sb Sb Sb Sb Sb Sb Sb Sb Sb Sb Sb Sb Sb Sb Sb Sb Sb Sb Sb Sb Sb Sb Sb Sb Sb Sb Sb Sb Sb Sb Sb Sb Sb", "substrate_atoms": 147, "positions_from_the_learned_potential_A": [[-13.56, 12.7, 6.88], [-7.99, 14.81, 7.18], [-11.43, 11.04, 7.32], [-6.74, 13.36, 8.5], [-8.97, 14.07, 8.7], [-7.9, 16.09, 9.13], [-11.46, 10.94, 10.3], [-10.37, 12.99, 10.68], [-8.03, 13.6, 10.89], [-8.0, 15.94, 12.11], [-11.53, 12.09, 12.4], [-5.79, 14.15, 12.69], [-8.1, 13.54, 13.94], [-6.89, 15.62, 14.14], [-10.43, 11.71, 14.52], [-5.94, 14.1, 15.69], [-8.28, 14.57, 16.11], [-12.8, 12.24, 16.27], [-10.52, 11.75, 17.67], [-9.29, 13.86, 17.55], [-7.03, 14.37, 18.04], [-4.4, 12.7, 6.88], [-4.65, 10.4, 7.18], [-2.27, 11.04, 7.32], [-3.39, 8.95, 8.5], [-5.63, 9.67, 8.7], [-4.56, 11.68, 9.13], [-2.31, 10.94, 10.3], [-7.02, 8.58, 10.68], [-4.69, 9.19, 10.89], [-4.66, 11.54, 12.11], [-8.18, 7.68, 12.4], [-2.45, 9.74, 12.69], [-4.77, 9.14, 13.92], [-3.55, 11.23, 14.12], [-7.09, 7.32, 14.51], [-2.61, 9.67, 15.62], [-4.94, 10.13, 16.11], [-3.66, 12.24, 16.28], [-7.21, 7.26, 17.52], [-5.95, 9.42, 17.57], [-3.64, 9.78, 18.0], [-8.98, 12.7, 6.88], [-9.23, 10.4, 7.18], [-6.85, 11.04, 7.32], [-7.97, 8.95, 8.5], [-10.21, 9.67, 8.7], [-9.14, 11.68, 9.13], [-6.89, 10.94, 10.3], [-5.79, 12.99, 10.68], [-9.27, 9.19, 10.89], [-9.24, 11.54, 12.11], [-6.95, 12.09, 12.4], [-7.03, 9.74, 12.69], [-9.34, 9.15, 13.94], [-8.12, 11.22, 14.15], [-5.86, 11.71, 14.51], [-7.21, 9.68, 15.72], [-9.51, 10.18, 16.22], [-8.26, 12.24, 16.33], [-5.9, 11.69, 17.52], [-4.73, 13.82, 17.55], [-8.26, 9.79, 18.22], [-1.06, 8.29, 6.88], [-1.3, 5.99, 7.18], [1.07, 6.64, 7.32], [-0.05, 4.54, 8.5], [-2.28, 5.26, 8.7], [-1.21, 7.27, 9.13], [1.04, 6.53, 10.3], [-3.68, 4.17, 10.68], [-1.34, 4.78, 10.89], [-1.31, 7.13, 12.11], [0.97, 7.68, 12.4], [0.89, 5.33, 12.69], [-1.42, 4.73, 13.9], [-0.2, 6.8, 14.11], [2.06, 7.3, 14.5], [0.74, 5.26, 15.66], [-1.61, 5.75, 16.07], [-0.32, 7.8, 16.21], [1.93, 7.27, 17.51], [-2.62, 5.05, 17.5], [-0.34, 5.57, 17.98], [-5.64, 8.29, 6.88], [-5.88, 5.99, 7.18], [-3.5, 6.64, 7.32], [-4.63, 4.54, 8.5], [-1.05, 9.67, 8.7], [-5.79, 7.27, 9.13], [-3.54, 6.53, 10.3], [-2.45, 8.58, 10.68], [-0.11, 9.19, 10.89], [-5.89, 7.13, 12.11], [-3.6, 7.68, 12.4], [-3.68, 5.33, 12.69], [-0.19, 9.14, 13.9], [-4.78, 6.81, 14.11], [-2.52, 7.3, 14.49], [-3.86, 5.25, 15.65], [-6.17, 5.74, 16.11], [-4.9, 7.79, 16.25], [-2.63, 7.28, 17.48], [-1.35, 9.37, 17.43], [-4.95, 5.36, 18.08], [2.29, 3.89, 6.88], [2.04, 1.58, 7.18], [-10.19, 15.45, 7.32], [-11.31, 13.36, 8.5], [1.06, 0.85, 8.7], [2.13, 2.87, 9.13], [-10.23, 15.35, 10.3], [5.48, 4.17, 10.68], [-12.61, 13.6, 10.89], [2.03, 2.72, 12.11], [4.32, 3.28, 12.4], [-10.37, 14.15, 12.69], [-12.68, 13.54, 13.93], [3.14, 2.39, 14.12], [-9.2, 16.13, 14.5], [-10.53, 14.07, 15.66], [1.74, 1.34, 16.12], [3.01, 3.42, 16.24], [-9.35, 16.09, 17.48], [0.72, 0.65, 17.56], [-11.6, 14.26, 18.02], [-2.29, 3.89, 6.88], [3.27, 5.99, 7.18], [-0.16, 2.23, 7.32], [4.53, 4.54, 8.5], [2.29, 5.26, 8.7], [-2.45, 2.87, 9.13], [-0.2, 2.12, 10.3], [0.9, 4.17, 10.68], [3.23, 4.78, 10.89], [-2.55, 2.72, 12.11], [-0.26, 3.28, 12.4], [-0.34, 0.92, 12.69], [3.16, 4.73, 13.92], [-1.44, 2.39, 14.12], [0.82, 2.88, 14.5], [-0.5, 0.85, 15.68], [2.98, 5.74, 16.14], [-1.58, 3.42, 16.23], [0.72, 2.91, 17.49], [1.96, 5.01, 17.58], [4.22, 5.45, 18.1], [5.06, 4.05, 33.44], [-1.1, 2.08, 31.9], [1.14, 1.08, 29.53], [0.8, 3.52, 28.01], [-1.13, 2.05, 25.7], [1.12, 1.06, 24.17], [-0.84, 1.2, 21.0], [-1.65, 3.53, 19.19], [-3.35, 3.07, 33.44], [-3.7, 5.51, 31.9], [-1.46, 4.51, 29.53], [-1.8, 6.95, 28.01], [-3.73, 5.48, 25.7], [-1.44, 4.53, 24.09], [2.56, 7.19, 22.09], [-3.93, 5.28, 20.71], [0.85, 3.56, 33.44], [0.51, 6.0, 31.9], [2.75, 5.0, 29.53], [2.4, 7.44, 28.01], [0.47, 5.97, 25.7], [2.7, 4.97, 24.2], [1.05, 3.32, 21.82], [0.48, 5.89, 20.6], [-5.95, 6.5, 33.44], [-6.3, 8.94, 31.9], [-4.06, 7.94, 29.53], [-4.4, 10.38, 28.01], [-6.33, 8.91, 25.7], [-4.15, 7.92, 24.08], [-6.18, 6.71, 22.01], [-5.05, 7.87, 19.26], [-1.75, 6.99, 33.44], [-2.1, 9.43, 31.9], [0.15, 8.43, 29.53], [-6.01, 6.46, 28.01], [-2.13, 9.4, 25.7], [0.12, 8.45, 24.12], [-1.85, 6.93, 21.9], [-1.47, 9.15, 19.73], [-8.55, 9.93, 33.44], [-8.9, 12.36, 31.9], [-6.66, 11.36, 29.53], [-7.01, 13.8, 28.01], [-8.93, 12.34, 25.7], [-6.58, 11.32, 24.09], [-7.27, 9.71, 21.08], [-7.9, 12.23, 19.43], [-4.35, 10.42, 33.44], [-4.7, 12.85, 31.9], [-2.45, 11.85, 29.53], [-8.61, 9.89, 28.01], [-4.73, 12.83, 25.7], [-2.5, 11.82, 24.18], [-4.56, 10.45, 21.83], [-3.7, 12.04, 19.42], [-11.16, 13.35, 33.44], [3.11, 2.57, 31.9], [-9.26, 14.79, 29.53], [5.0, 4.01, 28.01], [3.07, 2.54, 25.7], [-9.29, 14.77, 24.17], [-10.48, 13.16, 20.32], [2.9, 3.4, 19.33], [-6.95, 13.84, 33.44], [-13.11, 11.88, 31.9], [-10.87, 10.87, 29.53], [-11.21, 13.31, 28.01], [-7.33, 16.26, 25.7], [-10.89, 10.86, 24.16], [-10.89, 10.26, 20.07], [-13.32, 12.45, 19.41]], "relaxed_positions_A": [[-13.56, 12.7, 6.88], [-7.99, 14.81, 7.18], [-11.43, 11.04, 7.32], [-6.74, 13.36, 8.5], [-8.97, 14.07, 8.7], [-7.9, 16.09, 9.13], [-11.46, 10.94, 10.3], [-10.37, 12.99, 10.68], [-8.03, 13.6, 10.89], [-8.0, 15.94, 12.11], [-11.53, 12.09, 12.4], [-5.79, 14.15, 12.69], [-8.09, 13.53, 13.96], [-6.88, 15.62, 14.14], [-10.42, 11.7, 14.53], [-5.91, 14.11, 15.7], [-8.26, 14.58, 16.11], [-12.79, 12.24, 16.28], [-10.47, 11.72, 17.74], [-9.24, 13.88, 17.59], [-6.97, 14.35, 18.05], [-4.4, 12.7, 6.88], [-4.65, 10.4, 7.18], [-2.27, 11.04, 7.32], [-3.39, 8.95, 8.5], [-5.63, 9.67, 8.7], [-4.56, 11.68, 9.13], [-2.31, 10.94, 10.3], [-7.02, 8.58, 10.68], [-4.69, 9.19, 10.89], [-4.66, 11.54, 12.11], [-8.18, 7.68, 12.4], [-2.45, 9.74, 12.69], [-4.75, 9.13, 13.94], [-3.54, 11.22, 14.12], [-7.08, 7.32, 14.51], [-2.57, 9.7, 15.63], [-4.9, 10.16, 16.11], [-3.62, 12.25, 16.27], [-7.18, 7.27, 17.54], [-5.91, 9.43, 17.59], [-3.59, 9.8, 18.0], [-8.98, 12.7, 6.88], [-9.23, 10.4, 7.18], [-6.85, 11.04, 7.32], [-7.97, 8.95, 8.5], [-10.21, 9.67, 8.7], [-9.14, 11.68, 9.13], [-6.89, 10.94, 10.3], [-5.79, 12.99, 10.68], [-9.27, 9.19, 10.89], [-9.24, 11.54, 12.11], [-6.95, 12.09, 12.4], [-7.03, 9.74, 12.69], [-9.31, 9.14, 13.95], [-8.11, 11.21, 14.15], [-5.85, 11.71, 14.52], [-7.16, 9.69, 15.74], [-9.47, 10.19, 16.2], [-8.22, 12.24, 16.33], [-5.89, 11.72, 17.55], [-4.69, 13.8, 17.56], [-8.23, 9.8, 18.24], [-1.06, 8.29, 6.88], [-1.3, 5.99, 7.18], [1.07, 6.64, 7.32], [-0.05, 4.54, 8.5], [-2.28, 5.26, 8.7], [-1.21, 7.27, 9.13], [1.04, 6.53, 10.3], [-3.68, 4.17, 10.68], [-1.34, 4.78, 10.89], [-1.31, 7.13, 12.11], [0.97, 7.68, 12.4], [0.89, 5.33, 12.69], [-1.41, 4.72, 13.91], [-0.2, 6.79, 14.11], [2.06, 7.29, 14.5], [0.79, 5.28, 15.66], [-1.57, 5.77, 16.06], [-0.3, 7.82, 16.23], [1.99, 7.26, 17.52], [-2.6, 5.06, 17.55], [-0.3, 5.56, 17.97], [-5.64, 8.29, 6.88], [-5.88, 5.99, 7.18], [-3.5, 6.64, 7.32], [-4.63, 4.54, 8.5], [-1.05, 9.67, 8.7], [-5.79, 7.27, 9.13], [-3.54, 6.53, 10.3], [-2.45, 8.58, 10.68], [-0.11, 9.19, 10.89], [-5.89, 7.13, 12.11], [-3.6, 7.68, 12.4], [-3.68, 5.33, 12.69], [-0.17, 9.13, 13.92], [-4.77, 6.8, 14.12], [-2.52, 7.3, 14.5], [-3.82, 5.27, 15.67], [-6.13, 5.77, 16.1], [-4.86, 7.8, 16.26], [-2.6, 7.29, 17.49], [-1.3, 9.39, 17.45], [-4.92, 5.36, 18.11], [2.29, 3.89, 6.88], [2.04, 1.58, 7.18], [-10.19, 15.45, 7.32], [-11.31, 13.36, 8.5], [1.06, 0.85, 8.7], [2.13, 2.87, 9.13], [-10.23, 15.35, 10.3], [5.48, 4.17, 10.68], [-12.61, 13.6, 10.89], [2.03, 2.72, 12.11], [4.32, 3.28, 12.4], [-10.37, 14.15, 12.69], [-12.67, 13.54, 13.95], [3.15, 2.39, 14.12], [-9.19, 16.11, 14.52], [-10.5, 14.08, 15.67], [1.78, 1.36, 16.1], [3.04, 3.42, 16.24], [-9.32, 16.12, 17.5], [0.75, 0.64, 17.58], [-11.6, 14.23, 18.03], [-2.29, 3.89, 6.88], [3.27, 5.99, 7.18], [-0.16, 2.23, 7.32], [4.53, 4.54, 8.5], [2.29, 5.26, 8.7], [-2.45, 2.87, 9.13], [-0.2, 2.12, 10.3], [0.9, 4.17, 10.68], [3.23, 4.78, 10.89], [-2.55, 2.72, 12.11], [-0.26, 3.28, 12.4], [-0.34, 0.92, 12.69], [3.18, 4.73, 13.93], [-1.43, 2.39, 14.13], [0.82, 2.88, 14.51], [-0.46, 0.86, 15.68], [3.04, 5.75, 16.12], [-1.54, 3.44, 16.25], [0.75, 2.91, 17.49], [2.01, 5.0, 17.61], [4.24, 5.46, 18.1], [5.05, 4.03, 33.49], [-1.11, 2.06, 31.95], [1.13, 1.06, 29.58], [0.79, 3.5, 28.05], [-1.14, 2.03, 25.74], [1.11, 1.04, 24.22], [-0.86, 1.19, 21.03], [-1.62, 3.54, 19.2], [-3.36, 3.05, 33.49], [-3.71, 5.49, 31.95], [-1.47, 4.49, 29.58], [-1.81, 6.93, 28.05], [-3.74, 5.46, 25.74], [-1.44, 4.5, 24.12], [2.58, 7.15, 22.11], [-3.95, 5.26, 20.79], [0.84, 3.54, 33.49], [0.5, 5.98, 31.95], [2.74, 4.98, 29.58], [2.39, 7.42, 28.05], [0.46, 5.95, 25.74], [2.69, 4.95, 24.23], [0.97, 3.32, 21.95], [0.45, 5.86, 20.66], [-5.96, 6.48, 33.49], [-6.31, 8.91, 31.95], [-4.07, 7.91, 29.58], [-4.41, 10.35, 28.05], [-6.34, 8.89, 25.74], [-4.13, 7.9, 24.15], [-6.25, 6.67, 22.02], [-5.03, 7.89, 19.26], [-1.76, 6.97, 33.49], [-2.1, 9.4, 31.95], [0.14, 8.4, 29.58], [-6.02, 6.44, 28.05], [-2.14, 9.38, 25.74], [0.12, 8.42, 24.16], [-1.89, 6.98, 21.9], [-1.45, 9.21, 19.81], [-8.56, 9.9, 33.49], [-8.91, 12.34, 31.95], [-6.67, 11.34, 29.58], [-7.01, 13.78, 28.05], [-8.94, 12.32, 25.74], [-6.61, 11.3, 24.11], [-7.28, 9.73, 21.1], [-7.93, 12.25, 19.49], [-4.36, 10.39, 33.49], [-4.7, 12.83, 31.95], [-2.46, 11.83, 29.58], [-8.62, 9.86, 28.05], [-4.74, 12.81, 25.74], [-2.51, 11.79, 24.21], [-4.52, 10.38, 21.83], [-3.75, 12.04, 19.44], [-11.16, 13.33, 33.49], [3.1, 2.55, 31.95], [-9.27, 14.77, 29.58], [5.0, 3.99, 28.05], [3.07, 2.52, 25.74], [-9.3, 14.75, 24.21], [-10.55, 13.18, 20.42], [2.88, 3.38, 19.32], [-6.96, 13.82, 33.49], [-13.12, 11.85, 31.95], [-10.88, 10.85, 29.58], [-11.22, 13.29, 28.05], [-7.34, 16.24, 25.74], [-10.9, 10.84, 24.22], [-10.88, 10.26, 20.13], [-13.29, 12.38, 19.44]], "largest_force_eV_per_A": 0.069}, "notes_on_the_results": {"warnings": ["Sb has few states at its Fermi level, which its faces, strain or doping can therefore move, and it's calculated without spin–orbit coupling.", "The joined cell has rearranged, moving an atom of Sb in Sb by 2.8 Å, and another search could end elsewhere."]}, "run_times": ["structure search with the learned potential PET-MAD and D3 (219 atoms): 548 s on 16 vCPUs (AMD EPYC).", "r²SCAN+rVV10 relaxation of a slab in our DFT code, 3 runs (72 to 219 atoms): 107 to 1,873 s each on 16 vCPUs (Intel Xeon).", "r²SCAN+rVV10 single point of a slab in our DFT code (219 atoms): 604 s on 60 vCPUs (Intel Xeon).", "r²SCAN+rVV10 single point of a slab in our DFT code, 2 runs (72 to 147 atoms): 81 to 238 s each on 16 vCPUs (AMD EPYC, Intel Xeon)."]}